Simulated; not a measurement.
{"formula": "La2TiIr4P3", "space_group": "P-4m2", "property": "relaxed structure and formation energy", "method": {"name": "r²SCAN", "program": "our DFT code", "known_error": "On compounds other than oxides and halides in our tests, it missed measured formation enthalpies by 0.06 eV per atom and volumes by 1.6% on average. Its competing phases and elements may have used any of our builds. Put on one zero, their energies agreed within 0.13 meV per atom in nine of ten, but about one magnetic run in fifty ended in another state."}, "notes": ["A learned potential took the relaxation's first steps, and DFT finished it. No distortion of lower symmetry was looked for, except any that an order of spins or orbitals brings, so the crystal may be unstable against one.", "The values with spin–orbit coupling rest on a further run, with no atom moved and the spins started along c. All the others leave it out. In our tests on six compounds, our DFT code and VASP differed by 0.01 eV per atom on average in the coupling's effect on the formation energy.", "The hull is built from a list of measured and predicted phases of these elements, in the same method. Most of those were relaxed by a learned potential and then loosely by DFT, which in a few left the potential's cell as it was.", "In our tests the cohesive energies of 22 transition metals missed by 0.4 eV per atom on average, and a compound carries its elements' errors in proportion.", "The states at the Fermi level are averaged over about 0.1 eV.", "A label such as Ir1 counts that element's sites, in the structure's order.", "Our list of phases has no other structure of this formula, so none was compared."], "caution": "Some of these results are doubtful; see the notes after them.", "structure": {"cell": {"a": 4.097, "c": 10.35}, "sites": [["La", "2g", 0, 0.5, 0.2552], ["Ti", "1a", 0, 0, 0], ["Ir", "1c", 0.5, 0.5, 0.5], ["Ir", "1d", 0, 0, 0.5], ["Ir", "2g", 0, 0.5, 0.8628], ["P", "1b", 0.5, 0.5, 0], ["P", "2g", 0, 0.5, 0.6323]], "relaxed_in": "r²SCAN", "before_relaxation": {"source": "a calculated one from the Alexandria database", "space_group": "P-4m2", "cell": {"a": 4.107, "c": 10.425}, "sites": [["La", "2g", 0, 0.5, 0.2563], ["Ti", "1a", 0, 0, 0], ["Ir", "1c", 0.5, 0.5, 0.5], ["Ir", "1d", 0, 0, 0.5], ["Ir", "2g", 0, 0.5, 0.8625], ["P", "1b", 0.5, 0.5, 0], ["P", "2g", 0, 0.5, 0.6329]]}}, "values": {"formation_energy_eV_per_atom": -1.096, "energy_above_hull_meV_per_atom": 113, "cohesive_energy_eV_per_atom": 6.22, "band_gap_eV": 0.0, "states_at_fermi_level_per_eV_per_atom": 0.49, "unenhanced_sommerfeld_coefficient_mJ_per_K2_per_mol_of_atoms": 1.15, "density_g_per_cm3": 11.35, "volume_Å3_per_atom": 17.37, "magnetic_order": "antiferromagnetic", "kind_of_order_is_decided_in_this_method": false, "net_moment_μB_per_formula_unit": 0.0, "formation_energy_with_spin_orbit_eV_per_atom": -1.085, "band_gap_with_spin_orbit_eV": 0.0, "states_at_fermi_level_with_spin_orbit_per_eV_per_atom": 0.47, "dimensions_of_bonding": 3, "is_polar": false, "nearest_neighbours_Å": {"Ir–P": 2.39, "Ti–Ir": 2.49, "La–P": 3.12}, "neighbours": {"La": "6 P (4 at 3.12 and 2 at 3.34 Å), 8 Ir (4 at 3.14 and 4 at 3.26 Å) and 2 Ti at 3.34 Å [LaP₆ trigonal prism; 1 more P at 3.90 Å]", "Ti": "4 Ir at 2.49 Å, 4 P at 2.90 Å and 4 La at 3.34 Å", "Ir1 and Ir2": "4 P at 2.46 Å, 4 Ir at 2.90 Å and 4 La at 3.26 Å [IrP₄ tetrahedron]", "Ir3": "3 P (1 at 2.39 and 2 at 2.49 Å), 2 Ti at 2.49 Å and 4 La at 3.14 Å", "P1": "4 Ir at 2.49 Å, 4 Ti at 2.90 Å and 4 La at 3.34 Å [distorted PIr₄Ti₄La₄ cuboctahedron]", "P2": "5 Ir (1 at 2.39 and 4 at 2.46 Å) and 4 La at 3.12 Å"}, "lowest_mixture_of_other_formulas": [{"formula": "La4Ir8P7", "space_group": "P2_1/m", "share_of_atoms": 0.407, "formation_energy_eV_per_atom": -1.154, "structure_is_by_analogy": true}, {"formula": "TiIr3", "space_group": "Pm-3m", "share_of_atoms": 0.257, "formation_energy_eV_per_atom": -0.782, "structure_is_from": "the Materials Project"}, {"formula": "LaP", "space_group": "Fm-3m", "share_of_atoms": 0.229, "formation_energy_eV_per_atom": -1.823, "structure_is_from": "the Materials Project"}, {"formula": "TiIrP", "space_group": "Pnma", "share_of_atoms": 0.107, "formation_energy_eV_per_atom": -1.133, "structure_is_by_analogy": true}], "energy_above_that_mixture_meV_per_atom": 113}, "notes_on_the_results": {"notes": ["Through its 6 P, La shares faces with 2 La, edges with 2 La, 2 Ti and 9 Ir, and corners with 8 La (La–P–La 129 to 136°), 4 Ti and 10 Ir. Through its 4 P, Ti shares edges with 4 La, 4 Ti and 4 Ir, and corners with 8 La, 4 Ti (Ti–P–Ti 180°) and 8 Ir. Through their 4 P, Ir1 and Ir2 each share edges with 4 La and 4 Ir, and corners with 8 La and 8 Ir (Ir–P–Ir 112 to 124°). Through its 3 P, Ir3 shares edges with 5 La and 2 Ti, and corners with 2 La, 4 Ti and 10 Ir (Ir–P–Ir 109 to 124°).", "The formation energy is relative to double hcp La, ω-Ti (lower in r²SCAN than its usual form), fcc Ir and black P (measured enthalpies usually start from red P or else from white P, which lies higher).", "The magnetic order is undecided, since the lowest states are too close to rank with confidence. Only some starts reach its moments, and DFT often gives such a metal moments that the real one lacks, so this one's may not be real.", "The moments vanish in a run with spin–orbit coupling, so the magnetic order that is given may exist only without it."]}, "run_times": {"relaxation_and_ground_state": ["The learned potential PET-MAD, first guess at the structure, which DFT may not use (10 atoms): 8 s on 4 vCPUs (AMD EPYC).", "Our DFT code, r²SCAN single point, 11 runs: from 12 s (10 atoms, 216 k-points, light settings) to 71 s (20 atoms, 98 k-points, spin-polarised, light settings) on 4 vCPUs (Intel Xeon), summing to 5.2 min.", "Our DFT code, r²SCAN single point, 5 runs (20 atoms, spin-polarised): from 15 s (100 k-points, light settings) to 2.8 min (288 k-points) on 16 vCPUs (Intel Xeon), summing to 4.6 min.", "Our DFT code, r²SCAN relaxation, 2 runs (10 atoms, 256 k-points, spin-polarised, 6 steps): 30 to 42 s each on 16 vCPUs (Intel Xeon).", "Our DFT code, r²SCAN single point with band energies (20 atoms, 288 k-points, bands at 113 k-points, spin-polarised): 2.3 min on 16 vCPUs (Intel Xeon).", "Our DFT code, r²SCAN single point with density of states (20 atoms, 60 k-points, 480-point k-mesh for the density of states, spin-polarised): 52 s on 16 vCPUs (Intel Xeon).", "Our DFT code, r²SCAN+SOC single point with density of states, 2 runs (20 atoms, 60 k-points, 480-point k-mesh for the density of states): 2.0 to 4.7 min each on 16 vCPUs (Intel Xeon).", "Our DFT code, r²SCAN+SOC single point with density of states (20 atoms, 60 k-points, 480-point k-mesh for the density of states): 13 min on 32 vCPUs (Intel Xeon).", "Together these used 11 vCPU-hours."]}}